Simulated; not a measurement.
{"material": "amorphous Zr₅₄La₄₆ oxide", "family": "amorphous high-κ oxides", "design": {"base": "Zr", "second": "La", "second_percent": 46, "third": null, "third_percent": 0, "fourth": null, "fourth_percent": 0, "nitrogen": 0}, "nominal_atomic_percent": {"La": 16.61, "O": 63.9, "Zr": 19.49}, "method": "The learned potential PET-MAD-S 1.6 cooled 6 melts of about 97 atoms (starting temperature 3900 to 4500 K) at 87 to 270 K/ps, with its pressure corrected to DFT's, to 45% of their starting temperature, and then to 300 K in a few ps. r²SCAN+rVV10 then relaxed each glass's atoms and volume at 0 K. Springs kept the hot anions from pairing. So fast a quench leaves more disorder than a real glass has, and the composition may really crystallise or unmix. VASP then calculated the cells in r²SCAN+rVV10 at one k-point, without spin. A cell counts as relaxed if no force is over 0.15 eV/Å. A learned potential proposes how the ions follow a strain or a field, and directions in which it slides are pinned. That can leave one cell's modulus a fifth too high. The moduli are Voigt's averages, an upper bound. Neighbours are counted within 1.32 times the cation's usual distance to its three nearest anions, and their means are over the cations. The mean bond length averages each kind of bond's median. The formation energy is from the elements' crystals and molecules, whose runs had their own cutoff and k-meshes, with no correction. The electrons' responses are plain r²SCAN's. The spectrum is of independent electrons on a finer mesh, with the empty bands raised by HSE06's shift. Tauc's line is fitted where α is 30,000 to 200,000 per cm, and no gap is given where it ends well below the cells' lowest transitions. The index is at 633 nm, from ε∞ in a finite field, with that spectrum's dispersion.", "check_against_measurements": {"summary": "Against measurements on dense films and bulk glasses of oxides and oxynitrides, this method's mean error, and its root-mean-square error in a change, were: density 1% low and 5% (45 cases); Young's modulus 18% low and 21% (29 cases); index 1% high and 3% (34 cases); dielectric constant κ 3% low and 37% (76 cases); Tauc gap 13% low and 23% (31 cases, and 1 with no value). Over amorphous materials of all sorts, they were 1% high and 2% for 50 bond lengths, and 1% high and 13% for 53 coordination numbers. No formation energy or thermal conductivity was compared.", "properties": {"density": {"bar": "met", "least_change_taken_as_resolved": "12%"}, "Young's modulus": {"bar": "missed, with an error in a change of 21% (23% among films), against a bar of 11% and 64% for predicting no change", "least_change_taken_as_resolved": "26%"}, "refractive index": {"bar": "missed, with an error in a change of 4.1% among films, against a bar of 3.5% and 19% for predicting no change", "least_change_taken_as_resolved": "7%"}, "dielectric constant κ": {"bar": "missed, with an error in a change of 37% (45% among films), against a bar of 15% and 90% for predicting no change", "least_change_taken_as_resolved": "57%"}, "Tauc gap": {"bar": "missed, with an error in a change of 23%, against a bar of 9% and 39% for predicting no change", "least_change_taken_as_resolved": "26%"}, "mean bond length": {"bar": "missed, with an error in a change of 2.7% among films, against a bar of 2% and 22% for predicting no change", "least_change_taken_as_resolved": "4%"}, "mean coordination number": {"bar": "missed, with an error in a change of 13% (15% among films), against a bar of 10% and 69% for predicting no change", "least_change_taken_as_resolved": "17%"}}}, "known_limit": "In the comparison with measurements, five of nine films with much La or Zr had a calculated κ of 1.6 to 1.8 times the measured one, though two of LaLuO₃ had a third too little. So a rise in κ that comes from adding either may not be real.", "density_g_per_cm3": {"mean": 5.823, "standard_error": 0.021, "cells": 6}, "youngs_modulus_gpa": {"mean": 100.093, "standard_error": 3.431, "cells": 6}, "refractive_index": {"mean": 2.113, "standard_error": 0.005, "cells": 4}, "static_dielectric_constant": {"mean": 24.792, "standard_error": 0.503, "cells": 4}, "tauc_gap_ev": {"mean": 5.276, "standard_error": 0.037, "cells": 4}, "mean_coordination": {"mean": 6.548, "standard_error": 0.037, "cells": 6}, "mean_bond_length_angstrom": {"mean": 2.301, "standard_error": 0.003, "cells": 6}, "formation_energy_ev_per_atom": {"mean": -3.722, "standard_error": 0.007, "cells": 6}, "reuss_lower_bound_on_youngs_modulus_gpa": 90.185, "neighbours": {"La": {"O": {"number": 7.198, "median_distance_angstrom": 2.491}}, "O": {"La": {"number": 1.858, "median_distance_angstrom": 2.491}, "Zr": {"number": 1.839, "median_distance_angstrom": 2.108}}, "Zr": {"O": {"number": 6.0, "median_distance_angstrom": 2.108}}}, "spectrum": {"note": "Near and below the gap it includes the defect states that so fast a quench leaves.", "photon_energy_ev": [4.3, 4.8, 5.3, 5.8, 6.3, 6.8, 7.3, 7.8, 8.3], "epsilon_2": [0.0, 0.0, 0.036, 0.577, 2.054, 4.045, 5.383, 5.53, 5.287]}, "notes_on_the_results": {"remarks": ["1 of the 6 melts showed Bragg peaks at first, and ended amorphous only when cooled again, faster.", "HSE06's highest filled and lowest empty levels at Γ, which may be a defect's, lie 5.18, 5.21, 5.41, 5.18 eV apart in the cells. It puts the six levels on each side of the gap 1.11 eV further apart, on average, than r²SCAN does.", "Tauc's line is fitted to the cells' mean r²SCAN spectrum of independent electrons, raised by that much, where α is 30,000 to 200,000 cm⁻¹. α first reaches 10,000 cm⁻¹ at 5.45 eV and 100,000 cm⁻¹ at 5.95 eV.", "The cells' own indices are 2.117, 2.112, 2.099, 2.124, and those cells' mean density is 5.826 g/cm³."]}, "run_times": ["melt and quench on the learned potential PET-MAD-S 1.6 (with VASP's single points, to correct its pressure), 6 runs (97 atoms): 7,122 to 10,322 s each on 4 vCPUs (AMD EPYC).", "r²SCAN+rVV10 relaxation in VASP, 6 runs (97 atoms): 378 to 1,257 s each on 16 vCPUs (AMD EPYC, Intel Xeon).", "r²SCAN response to a field in VASP, 4 runs (97 atoms): 1,916 to 4,504 s each on 16 vCPUs (AMD EPYC, Intel Xeon).", "r²SCAN+rVV10 force constants in VASP, 4 runs (97 atoms): 685 to 1,933 s each on 16 vCPUs (AMD EPYC, Intel Xeon).", "r²SCAN+rVV10 elastic constants in VASP, 6 runs (97 atoms): 959 to 2,558 s each on 16 vCPUs (AMD EPYC, Intel Xeon).", "HSE06 levels in VASP, 4 runs (97 atoms): 338 to 555 s each on 16 vCPUs (AMD EPYC, Intel Xeon).", "r²SCAN optical spectrum in VASP, 4 runs (97 atoms): 772 to 1,890 s each on 16 vCPUs (AMD EPYC, Intel Xeon)."]}